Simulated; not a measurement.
{"formula": "Hf4Mo2C3As3", "space_group": "C2/c", "property": "orbital make-up of the electronic states", "method": {"name": "r²SCAN, with Löwdin's projections of the states", "program": "our DFT code", "known_error": "In our tests on 61 crystals, our DFT code and VASP agreed within 0.05 eV on a centre and 1 point on a share nine times in ten, but another choice of orbitals often changes a share by 10 to 60% of itself, and typically moves a centre by 0.1 eV, or by 0.3 for an early metal's d and 0.7 for a metal's p."}, "notes": ["Our DFT code projects the states on free atoms' orbitals, made orthogonal by Löwdin's method, and our own script averages over energy, so counts and shares are approximate.", "A shell's centre is the mean energy of the middle 80% of its filled states, over all its element's atoms, and its marks are the means around their 10% and 90% points. Its count includes its share of the bonds, so a formally empty shell has one too.", "Energies are from the Fermi level, and states are counted down to −17 eV. A shell may have gaps between its marks, so its centre is a mean and needn't be a level. Weight in a distant band can pull a mark far out, and the centre too.", "Densities of states are of both spins, and are converged to about 5%, except beside narrow peaks and in dips. Those at the Fermi level are averaged over about 0.1 eV, so beside a steep edge they take in its tail.", "The rest of the states lies in shells that aren't named, such as most elements' outer s, or in no orbital, as between the atoms. Most metals' empty p shells aren't projected on, so their neighbours' counts and shares take in part of that weight.", "These states are calculated without spin–orbit coupling, which would split Hf 5d."], "structure": {"cell": {"a": 10.098, "b": 5.851, "c": 12.508, "beta": 105.49}, "sites": [["Hf", "8f", 0.1172, 0.0832, 0.1017], ["Hf", "8f", 0.2162, 0.0837, 0.3983], ["Mo", "8f", 0.0575, 0.4151, 0.9156], ["C", "4c", 0.25, 0.25, 0], ["C", "8f", 0.0846, 0.2461, 0.5001], ["As", "4e", 0, 0.8917, 0.25], ["As", "8f", 0.1551, 0.428, 0.251]], "relaxed_in": "r²SCAN", "starting_structure": "a calculated one from the Open Quantum Materials Database"}, "values": {"filled_shells": {"Hf 5d": {"electrons_per_atom": 3.0, "centre_eV": null, "lower_mark_eV": null, "upper_mark_eV": -0.9}, "Mo 4d": {"electrons_per_atom": 5.1, "centre_eV": -3.35, "lower_mark_eV": null, "upper_mark_eV": -0.8}, "C 2p": {"electrons_per_atom": 3.3, "centre_eV": -4.25, "lower_mark_eV": -6.0, "upper_mark_eV": -2.5}, "As 4s": {"electrons_per_atom": 1.5, "centre_eV": -11.68, "lower_mark_eV": -13.0, "upper_mark_eV": -8.5}, "As 4p": {"electrons_per_atom": 3.7, "centre_eV": -3.69, "lower_mark_eV": -6.1, "upper_mark_eV": -1.2}}, "states_at_the_fermi_level_per_eV_per_atom": 0.27, "mean_states_per_eV_per_atom_in_ranges_from_the_fermi_level": {"−1.5 to 0 eV": 0.38, "−0.3 to 0 eV": 0.22, "0 to 0.3 eV": 0.32, "0 to 1.5 eV": 0.39}, "shares_at_the_fermi_level_percent": {"Mo 4d": 42, "Hf 5d": 39, "As 4p": 8, "C 2p": 6, "As 4s": 1, "the rest": 3}, "states_at_the_fermi_level_per_eV_per_atom_of_its_element": {"Hf 5d": 0.32, "Mo 4d": 0.69, "C 2p": 0.07, "As 4s": 0.009, "As 4p": 0.09}}, "ground_state": {"method": "r²SCAN", "program": "our DFT code", "energy_above_hull_meV_per_atom": 20, "magnetic_order": "none"}, "notes_on_the_results": {"notes": ["Part of Hf 5d lies far down, among the s bands, which pull its lower mark down to −10.3 eV, and can pull its centre too, which comes out at −3.96 eV, so neither is given as a value.", "Part of Mo 4d lies far down, among the s bands, which pull its lower mark down to −7.7 eV, so that isn't given as a value.", "Within 1.5 eV of the Fermi level the density of states, per eV and atom and averaged over about 0.1 eV, is highest (0.55) at −0.90 eV. It stays above half of that from −1.98 to −0.53 eV, which reaches beyond those 1.5 eV. Within 1.5 eV of the Fermi level it is lowest (0.17) at −0.35 eV."]}, "run_times": {"this_property": ["Our DFT code, r²SCAN single point with density of states (24 atoms, 147 k-points, 1,014-point k-mesh for the density of states): 4.4 min on 16 vCPUs (Intel Xeon)."]}}